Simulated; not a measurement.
{"formula": "C14H8Cl2O2", "space_group": "P2/c", "property": "refractive index and optical absorption", "method": {"name": "r²SCAN+rVV10 by independent particles, moved to HSE06's gap, without excitons, local fields, phonons or spin–orbit coupling", "program": "dft", "known_error": "In our tests on three crystals of molecules or rare-gas atoms the refractive index was 6 to 9% too high, partly because their relaxed cells are denser than the measured ones."}, "notes": ["Local fields, which are strong in a molecule or a molecular ion, would lower the index most along its bonds, and can halve the birefringence, though they hardly changed a carbonate's.", "The onsets rest on HSE06's gap, which is too narrow in such crystals, and leave out excitons, which lower a real edge and so take back much of that error, or reverse it. In our two tests, that gap lay 0.3 and 0.4 eV above the measured edge of absorption.", "Coordinates of k are in the reciprocal axes of the conventional cell.", "The remaining notes are on the crystal's structure and ground state.", "In a crystal of molecules, the gap in r²SCAN+rVV10 was typically 35 to 45% narrower than by G₀W₀ in our tests."], "values": {"refractive_index_at_long_wavelengths": 1.86, "electronic_permittivity": 3.44, "refractive_index_at_589_nm": 1.92, "refractive_index_at_589_nm_by_polarisation": {"along b": 1.68, "at 37° from a": 1.87, "at 25° from c": 2.18}, "birefringence_at_long_wavelengths": 0.431, "birefringence_at_589_nm": 0.5, "abbe_number": 17, "onset_of_direct_absorption_at_1_per_μm_eV": 3.66, "onset_above_band_gap_eV": 0.13, "onset_of_direct_absorption_at_10_per_μm_eV": 4.08, "direct_absorption_at_589_nm_per_μm": 0, "efficiency_of_an_ideal_solar_cell_0.5_μm_thick_by_direct_absorption_percent": 0.6}, "structure": {"cell": {"a": 5.894, "b": 3.744, "c": 25.95, "beta": 101.97}, "sites": [["C", "4g", 0.0141, 0.1114, 0.4164], ["C", "4g", 0.0233, 0.0536, 0.1778], ["C", "4g", 0.0745, 0.0769, 0.7781], ["C", "4g", 0.1038, -0.0046, 0.8737], ["C", "4g", 0.2052, 0.2676, 0.0929], ["C", "4g", 0.2405, 0.2191, 0.1858], ["C", "4g", 0.333, 0.3255, 0.1434], ["H", "4g", 0.1103, 0.0725, 0.4563], ["H", "4g", 0.2728, 0.1214, 0.8799], ["H", "4g", 0.3377, 0.2674, 0.2253], ["H", "4g", 0.5006, 0.455, 0.15], ["O", "4g", 0.2621, 0.2282, 0.784], ["Cl", "4g", 0.3217, 0.3991, 0.0397]], "relaxed_in": "r²SCAN+rVV10", "starting_structure": "a measured one from the Crystallography Open Database"}, "ground_state": {"method": "r²SCAN+rVV10", "program": "dft", "energy_above_hull_meV_per_atom": 269, "magnetic_order": "none"}, "notes_on_the_results": {"notes": ["Every transition is moved up by 1.19 eV, which makes the least direct gap 3.53 eV, as in HSE06. That is also its band gap.", "The transition across r²SCAN+rVV10's least direct gap, at the zone-boundary point k = (0.5, 0, 0), is weak: its Kane energy 2|p|²/m is 0.02 eV, as a mean over polarisations. Several states lie at each end, and the Kane energy is summed over those at one end. The first transition at that point whose mean Kane energy is 1 eV or more lies 0.54 eV higher.", "Some polarisation reaches 1 per μm at 3.53 eV, and at 4.22 eV all of them do, a spread of 0.68 eV. The first polarisation lies along b and the last at 41° from a, 90° apart. In between, the strongest absorption falls back to 0.56 per μm, at 4.01 eV.", "Up to 11 eV, the mean ε₂, smoothed by 0.1 eV, has peaks of 4.2 at 4.4 eV, 3.4 at 5.2 eV, 3.6 at 6.5 eV and 2.2 at 10.2 eV.", "The remaining notes are on the crystal's structure and ground state.", "Its volume ends 5% smaller than in the measured structure from which it began. The calculation leaves out thermal and zero-point expansion."]}, "run_times": {"this_property": ["HSE06 single point with band energies (52 atoms, 24 k-points, bands at 5 k-points): 25 s on 32 vCPUs (AMD EPYC).", "r²SCAN+rVV10 single point with independent-particle optics (52 atoms, 32 k-points, 16-point k-mesh for the optics, 222 bands, k·p interpolation between the k-points): 35 s on 16 vCPUs (AMD EPYC).", "r²SCAN+rVV10 single point with independent-particle optics (52 atoms, 32 k-points, 1 k-point for the optics, 69 empty bands): 21 s on 16 vCPUs (AMD EPYC).", "Together these used 28 vCPU-minutes."]}}